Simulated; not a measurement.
{"film": "amorphous In–Ga–Zn oxide (In:Ga:Zn = 3:1:1)", "defect": "a doubly ionised oxygen vacancy", "series": "Oxygen vacancies in whole cells of amorphous In–Ga–Zn oxides, from film to film", "method": "Plane-wave PAW DFT in our DFT code, at the one k-point (¼, ¼, ¼) and at the film's own fixed lattice. r²SCAN found the structures, with the middle of a smooth cutoff at 330 eV in the searches and then at 540 eV. HSE06, DD-PBE0 and HISS are single points at those structures, at 510 eV. DD-PBE0 has 1/ε∞ = 0.26 of exact exchange, by the film's calculated ε∞, and HISS is a double range-separated hybrid. An even number of electrons was relaxed without spin, and then tested for a lower magnetic state in r²SCAN, but not in the hybrids. \"HSE06, relaxed\" has each structure converged again in HSE06. The search alone was at the k-point (½, ½, ½). A site is named by the metals about its O in the perfect film. A vacancy's site is the O's place that is left over when all O are matched to those by the least movement. The vacancy was relaxed at every O, and again with each near O halfway into it. Further starts came from a learned potential, which relaxed nine hard shakes at every O, and annealed the 16 lowest sites for 16 ps at up to 900 K. The neutral vacancy was relaxed at every O and about the lowest ionised forms, with metals drawn together, but had no anneal of its own, which may raise the level. A neutral form counts only if it keeps its electrons, though one that gives them to the conduction band may lie lower. A minimum or a hop wasn't kept if its atoms that move over 0.5 Å (16 or more, for a neutral form) form a chain across the cell, and so join their own images. A glass can relax for good when it's disturbed. So at low or limiting minima the defect was undone and the film relaxed, and any gain of over 0.05 eV was added back there, and at each minimum that is nearer to that film than to the first. That test can miss a gain, so a low site may still owe some of its depth to one. It can also find a gain that a form hadn't taken, which puts that form too high. A vacancy's O was put back in its own place and in other holes, 24 of them for the lowest sites. A minimum's chain across the cell was counted from the first film. But once the search had ended, up to two refused minima of charge +2 were tested further, if they lay over 0.05 eV under the lowest and had no chain as counted from a film that had relaxed for good. Each was kept if it stayed that low after more tests for a gain, and also after allowing for its change against plain vacancies in a cell four times as large. A gain that those tests found was also added back at any kept minimum that is nearer to its film than to every earlier one. The table's energies are r²SCAN single points at 540 eV on the search's structures. An O's lowest minimum may also be one that the search for hops came upon, and the low sites were searched hardest. The cell's lowest were relaxed again at 540 eV. A linear fit of ours, of the hybrids' energies to interatomic distances, then picked any further minima of charge +2 that a hybrid might put under the lowest, and up to three of those were converged too. One was passed over if it lay in another relaxed film, or if its own or a neighbour's undoing showed a gain in r²SCAN, or by that fit one of over half its depth in a hybrid. No value is the fit's. A formation energy has the Fermi level at the same method's conduction edge, with the atoms at rest, counts O from ½O₂ and H from ½H₂, and has Kumagai and Oba's correction for a charge's images, as the mean over the cell's converged structures at that charge. The level is the Fermi level at which the lowest forms that were found at the two charges tie, wherever they lie in the cell. It's counted from that edge, so one in the gap is negative. Lengths, charges and harmonic wavenumbers are r²SCAN's. In, Ga and Zn count as bonded to O within 2.65, 2.35 and 2.5 Å, and to H within 2.45, 2.2 and 2.25. A bond to O is broken or made if it passes that by 0.15 Å on both sides.", "film's_making": "The film is modelled by 8 cubic, periodic and stoichiometric cells of 168 atoms, with no surface and no hydrogen of their own. A learned potential cooled each from a melt, at 10 K/ps from 1,900 to 700 K, at no pressure. r²SCAN relaxed the cells to zero pressure, though a cube keeps a shear stress of about 1 GPa, and aged them: it put a vacancy (neutral, and +2) or a proton at each O, or a hydride beside each metal atom, relaxed, undid that and relaxed again, and kept any form that was over 0.04 eV lower with no O–O or metal–metal bond. A wider search can still find lower ones. A sputtered or ALD film isn't made so, and its structure may differ.", "known_errors": "In six cells of different compositions, r²SCAN's search for the ionised vacancy went on with more starts at every O, about 65% more hops and a longer anneal at 1,000 K, which lowered the lowest site in two, by 0.05 and 0.15 eV (2 and 10% of the long-range barrier). None of those cells was of lowered density. A minimum that is nearer to several relaxed films than to the first takes the greatest of their gains, which may be too much. At the search's own sites every method takes r²SCAN's gain, which the lowest has in about a third of the cells. Some of a site's depth in a hybrid may be a gain of the film's that r²SCAN lacks. The remaining tests were of defects at single sites in such films. Forms in five compositions were relaxed again in cells eight times as large, in r²SCAN at the lower cutoff and with no new search. Some bare vacancies then gave their electrons to the band, and fell by 0.4 to 1.5 eV (30% of r²SCAN's gap or more), so the small cell can hold forms that a film wouldn't. They were all three neutral ones whose filled level lay within 0.3 eV of the conduction edge, three of 13 from there to 0.7, and seven of nine at +1 within 0.6, but none of 13 deeper forms. With electrons kept at the defect, 39 levels moved by 0.05 eV (root mean square; 4% of that gap), and 81 formation energies by 0.06, but 20 others, in which more than five atoms move over 0.5 Å, by 0.18 (15%). At the same structures, 16 r²SCAN levels differed in VASP by 0.04 eV, and 40 formation energies by 0.07 (root mean squares; 3 and 5% of the gap). From each method's conduction edge, 29 levels lay on average 0.57 eV higher in r²SCAN than in the RPA with G₀W₀'s edge, and 0.40 higher in HSE06 (19 and 14% of G₀W₀'s gap). DD-PBE0's and HISS's differed from the RPA's by 2 and 5% of it (root mean squares), though their gaps are 17% wider.", "lab_check": "We found no measured thermodynamic level or formation energy of this defect in an amorphous film, so those and their trends with composition are unchecked. In crystalline ZnO, each method makes the vacancy deep, with no stable +1 charge, as is observed. Its filled level's depth there was 32% (1.0 eV) less than its absorption peak's energy in HSE06, which misses our bar of 0.8 eV, and 9 to 11% less in DD-PBE0 and HISS. With no bar set, 53 neutral vacancies' filled levels in amorphous InGaZnO₄ were compared with the mean optical depths of states in two sorts of transistor, which were put down to vacancies only by comparison with DFT. On average HSE06's were 17 and 31% too shallow, DD-PBE0's 36 and 13% too deep, and HISS's within 15%. HSE06's gap of amorphous InGaZnO₄ is 21% under measured ones, and DD-PBE0's and HISS's are 8 to 9% over.", "cell": {"name": "cell 5", "atoms": "In42 Ga14 Zn14 O98", "side_Å": 13.07, "film's_density_g/cm³": 6.27, "defects_per_cm³": "4e+20"}, "table_in_r²SCAN": {"columns": "the O that was taken out and its metals; after a plain relaxation, the O whose place is vacant, the furthest move of an atom in Å and the energy; and the energy of the lowest minimum that was found with the first O's place vacant. Energies are in eV, over the table's lowest.", "rows": ["70 In2Zn 70 0.7 0.71 0.11", "71 In4 91 2.5 0.57 0.98", "72 In3 72 1.1 1.05 1.04", "73 In3Zn 151 2.4 0.21 0.30", "74 In3Ga 74 0.6 1.82 1.82", "75 InGa2 75 0.6 2.23 2.23", "76 InGaZn 76 0.8 1.17 1.17", "77 In4 77 1.2 1.37 1.34", "78 InGaZn 78 1.0 0.61 0.40", "79 InGa2 79 0.9 1.28 1.28", "80 GaZn3 80 0.7 2.24 2.24", "81 In3Zn 81 0.7 0.54 0.54", "82 In3Zn 82 0.8 1.14 0.92", "83 In3Ga 83 1.2 1.53 1.53", "84 In2Ga 84 1.1 1.61 1.59", "85 In3Zn 85 0.6 1.16 1.16", "86 In2Ga 86 1.6 1.81 1.81", "87 In2Ga 87 0.7 0.81 0.34", "88 In3Zn 88 0.6 0.88 0.55", "89 In2Ga 89 0.6 2.02 2.02", "90 In2Ga 90 0.7 1.29 0.53", "91 In3Ga 91 0.6 0.57 0.22", "92 In2GaZn 118 2.5 0.84 0.44", "93 In2Ga 93 0.7 0.84 0.77", "94 In2Ga 94 1.3 1.63 1.63", "95 In3Zn 95 1.1 2.35 2.35", "96 In2Ga 96 0.5 1.63 0.70", "97 InGaZn2 152 2.5 0.92 3.20", "98 In3Ga 98 1.3 1.08 1.09", "99 In3Zn 99 1.3 0.19 0.07", "100 In3 100 0.8 1.57 1.57", "101 In2Zn2 101 0.6 1.63 1.21", "102 In2Ga 102 0.6 1.19 1.19", "103 In3Zn 103 0.6 1.30 1.30", "104 In2Zn 104 1.2 1.87 1.87", "105 In3 105 1.0 2.11 2.11", "106 InGa2 106 0.5 1.24 0.49", "107 In3Zn 107 0.6 1.78 1.78", "108 In2Ga 108 1.1 0.67 0.55", "109 In2Ga2 109 0.8 1.43 1.43", "110 In2Zn 110 1.8 1.07 1.07", "111 In2Zn 111 0.9 2.85 2.84", "112 In2Ga 112 1.4 1.32 1.31", "113 InGa2 113 1.4 0.55 0.54", "114 In3 114 1.2 1.49 1.49", "115 In4 115 1.1 1.16 1.16", "116 In2Ga2 116 1.0 1.12 0.79", "117 In3 117 1.1 1.24 1.24", "118 InGaZn2 118 0.9 0.87 0.54", "119 In2Ga 155 1.6 0.07 1.05", "120 InGaZn 120 1.3 1.38 1.18", "121 In3 99 1.5 0.19 0.00", "122 In2Zn2 122 0.6 0.35 0.35", "123 In3 123 0.6 1.23 1.23", "124 In3Zn 124 1.0 2.02 2.02", "125 In2GaZn 125 0.8 1.41 1.41", "126 In3 126 0.8 0.57 0.25", "127 In2Zn2 127 0.8 1.87 1.87", "128 In2Zn2 128 0.7 0.70 0.70", "129 InGaZn2 129 0.7 1.86 1.12", "130 In3Ga 130 1.5 1.40 1.33", "131 In3Zn 131 0.7 1.41 1.14", "132 In2Ga 132 1.3 1.07 1.00", "133 In4 133 0.7 0.83 0.70", "134 In2Ga 113 1.6 0.84 1.61", "135 In3Ga 126 2.9 0.57 1.32", "136 In2GaZn 136 1.2 1.31 1.03", "137 In3Zn 137 0.7 0.59 0.59", "138 In3Zn 138 0.6 1.63 1.57", "139 In2Ga2 151 2.0 0.68 0.26", "140 InZn2 99 2.6 0.19 none", "141 In2Ga 134 1.6 1.61 none", "142 In3Ga 142 1.1 1.12 1.05", "143 In3Ga 143 0.5 1.49 1.49", "144 In2Zn 144 0.9 1.91 1.80", "145 In3Ga 145 0.5 0.84 0.75", "146 In2GaZn 146 1.3 0.31 0.31", "147 In2GaZn 147 0.7 1.71 1.05", "148 In4 82 1.9 0.92 1.53", "149 In3 149 0.7 1.60 1.60", "150 In3 119 1.8 1.05 none", "151 In2Ga 151 1.2 0.21 0.04", "152 In3 152 0.5 0.92 0.92", "153 In2GaZn 153 1.5 1.15 1.15", "154 InGaZn2 154 1.3 1.71 1.71", "155 In3 155 1.2 0.07 0.07", "156 In2Zn2 156 0.9 0.94 0.56", "157 GaZn2 157 0.8 1.41 1.41", "158 In3Ga 158 1.2 1.39 1.24", "159 In3 159 0.6 2.08 2.06", "160 In3Ga 160 0.5 0.93 0.72", "161 In2Ga 161 0.8 2.65 2.65", "162 In2Ga 162 0.7 2.05 1.25", "163 In2Ga2 151 1.6 0.21 0.45", "164 In2Ga 164 0.6 0.92 0.43", "165 In2Ga 165 0.6 2.45 2.45", "166 In3Zn 166 0.4 1.20 1.20", "167 In3Zn 167 0.7 1.40 1.40"], "after_a_plain_relaxation": {"mean_eV": 1.21, "standard_deviation_eV": 0.6, "mean_by_metals_eV": {"In2Ga2": "0.86 at 4 sites", "In4": "0.97 at 5 sites", "InGaZn": "1.05 at 3 sites", "In2Zn2": "1.10 at 5 sites", "In2GaZn": "1.12 at 6 sites", "In3Ga": "1.16 at 11 sites", "In3": "1.17 at 13 sites", "In3Zn": "1.19 at 15 sites", "InGa2": "1.32 at 4 sites", "In2Ga": "1.33 at 20 sites", "InGaZn2": "1.34 at 4 sites", "In2Zn": "1.68 at 5 sites"}}}, "cell's_gap_eV": {"r²SCAN": 1.24, "HSE06": 2.33, "DD-PBE0": 3.11, "HISS": 3.23, "HSE06, relaxed": 2.39}, "lowest_at_charge_+2": [{"site": "O 121 (In3)", "its_metals_in_the_perfect_film_(and_how_many_O_each_has)": "In at 2.08 Å (5 O), In at 2.12 Å (6 O), In at 2.26 Å (5 O)", "film's_change": {"furthest_move": "In by 1.45 Å", "move_over_0.5_Å": "1 In and 1 Zn", "bonds_broken": "1 In–O", "bonds_made": "3 In–O, 1 Ga–O and 2 Zn–O"}, "atoms_within_3.5_Å_xyz": "O -0.95 -1.02 -1.75; In 0.95 -1.60 1.56; In 1.10 -0.93 -2.11; O 1.80 -1.80 -0.41; O 1.62 2.07 0.71; O -0.78 -0.81 2.72; O -1.55 2.43 -0.84; O 1.91 0.94 -2.16; In -1.95 0.78 -2.21; Zn -1.24 -2.72 -0.60; In -0.32 3.03 0.82; Zn 2.94 1.39 -0.63; O -0.27 1.96 2.69; O 2.02 -0.23 2.70; Ga 1.56 1.56 2.58; O -0.47 -3.17 1.23", "formation_energy_eV": {"r²SCAN": 1.93, "HSE06": 2.15, "DD-PBE0": 2.87, "HISS": 3.31, "HSE06, relaxed": 2.2}}, {"site": "O 151 (In2Ga)", "its_metals_in_the_perfect_film_(and_how_many_O_each_has)": "Ga at 1.80 Å (4 O), In at 2.08 Å (6 O), In at 2.09 Å (6 O)", "film's_change": {"furthest_move": "O by 1.11 Å", "move_over_0.5_Å": "4 O and 2 Ga", "bonds_broken": "2 In–O and 3 Ga–O", "bonds_made": "1 In–O and 3 Ga–O"}, "atoms_within_3.5_Å_xyz": "Ga 0.50 0.86 1.33; O -1.15 1.10 0.53; O 1.92 0.60 0.07; In -1.29 0.25 -1.55; In 1.63 -1.12 -1.08; O -0.26 -1.69 -1.64; O 0.48 -0.68 2.31; O 0.72 0.76 -2.37; O -2.68 -1.06 -0.62; In 1.86 2.27 -1.41; Zn -1.00 -1.83 2.63; O 0.25 3.34 -0.46; In -1.51 -2.97 -0.54; Ga -1.56 3.03 -0.13; O 1.65 1.79 2.42", "formation_energy_eV": {"r²SCAN": 1.97, "HSE06": 2.05, "DD-PBE0": 2.76, "HISS": 3.09, "HSE06, relaxed": 2.11}}, {"site": "O 121 (In3)", "its_metals_in_the_perfect_film_(and_how_many_O_each_has)": "In at 2.08 Å (5 O), In at 2.12 Å (6 O), In at 2.26 Å (5 O)", "film's_change": {"furthest_move": "In by 1.42 Å", "move_over_0.5_Å": "1 In, 1 Ga, 6 O and 1 Zn", "bonds_broken": "3 In–O and 2 Ga–O", "bonds_made": "4 In–O, 2 Ga–O and 2 Zn–O"}, "atoms_within_3.5_Å_xyz": "O -0.75 -0.76 -1.34; In 0.98 -1.59 1.52; In 1.16 -0.86 -2.09; O 1.92 -1.81 -0.43; O 1.67 2.12 0.69; Zn -1.18 -2.62 -0.65; In -1.90 0.77 -2.18; O -0.73 -0.86 2.78; O -1.53 2.48 -0.85; O 1.96 1.03 -2.20; In -0.31 3.03 0.80; O -0.25 1.95 2.66; Zn 2.97 1.38 -0.63; O 2.06 -0.21 2.65; O -0.43 -3.16 1.18; Ga 1.60 1.57 2.57; Zn -2.16 0.61 2.65", "formation_energy_eV": {"r²SCAN": 1.99}, "notes": ["Here or in a minimum beside it the film itself has relaxed for good, for which 0.17 eV, from the search, was added to every method's energy."]}, {"site": "O 155 (In3)", "its_metals_in_the_perfect_film_(and_how_many_O_each_has)": "In at 2.07 Å (5 O), In at 2.10 Å (6 O), In at 2.10 Å (5 O)", "film's_change": {"furthest_move": "O by 1.20 Å", "move_over_0.5_Å": "1 O and 1 In", "bonds_broken": "1 In–O and 1 Ga–O", "bonds_made": "3 In–O and 1 Zn–O"}, "atoms_within_3.5_Å_xyz": "O -0.08 -0.17 1.54; In 1.47 -1.34 0.73; In -2.10 0.13 0.91; O -2.01 1.71 -0.45; O 2.04 -1.17 -1.35; Ga 0.06 1.41 2.46; In 0.74 -0.05 -2.78; O -2.55 -1.27 -0.59; O 0.11 -2.89 0.29; O 1.04 1.96 -2.03; In -1.28 -2.85 -1.19; O 2.95 -0.16 1.72; O 1.39 2.52 1.89; O -1.80 1.78 2.34", "formation_energy_eV": {"r²SCAN": 2.0, "HSE06": 2.11, "DD-PBE0": 2.81, "HISS": 3.09, "HSE06, relaxed": 2.17}}], "lowest_at_charge_0,_from_218_starts": [{"site": "O 123 (In3)", "trapped_electrons": {"of_the_highest_filled_level": "In with 4 O has 18% (and gains 0.56 e), In with 4 O has 18% (and gains 0.53 e)", "closest_of_those_metals": "In–In at 2.90 Å, against 3.75 in the perfect film"}, "film's_change": {"furthest_move": "In by 0.51 Å", "move_over_0.5_Å": "1 In", "bonds_made": "2 Zn–O"}, "atoms_within_3.5_Å_xyz": "In -0.92 0.53 -1.28; In 0.52 -1.71 -0.11; O -1.66 1.67 0.55; O 0.04 -1.18 2.11; In -1.36 0.45 2.18; Zn 0.33 2.75 0.23; O -0.04 2.43 -1.62; O 1.31 -2.27 -2.11; O -3.06 0.43 -1.37; O 2.04 2.52 1.12; O -2.60 -1.29 1.84; O 2.79 -2.11 0.13", "formation_energy_eV": {"r²SCAN": 2.63, "HSE06": 2.39, "DD-PBE0": 2.41, "HISS": 2.73, "HSE06, relaxed": 2.39}}, {"site": "O 105 (In3)", "trapped_electrons": {"in_a_bond_whose_level_is_mixed_with_r²SCAN's_highest_valence_state,_or_lies_under_it": "In with 5 O (and gains 0.59 e), In with 3 O (and gains 0.57 e)", "closest_of_those_metals": "In–In at 2.78 Å, against 3.52 in the perfect film"}, "film's_change": {"furthest_move": "O by 0.60 Å", "move_over_0.5_Å": "1 O, 1 Ga and 1 In", "bonds_broken": "1 In–O and 1 Ga–O", "bonds_made": "1 Ga–O"}, "formation_energy_eV": {"r²SCAN": 2.68, "HSE06": 2.48, "DD-PBE0": 2.5, "HISS": 2.88, "HSE06, relaxed": 2.46}}], "level_(+2/0)_from_the_conduction_edge_eV": {"r²SCAN": 0.35, "HSE06": 0.17, "DD-PBE0": -0.18, "HISS": -0.18, "HSE06, relaxed": 0.14}, "methods_agree_on_its_sign": false, "notes": ["In the search, the defect was undone at 38 minima of charge +2, and gains of up to 0.44 eV were added back at 33 of all 486.", "Of the minima that the fit picked, 2 were passed over for a likely gain of the film's, which wasn't added back."], "run_times": ["rough r²SCAN relaxations of a search, in our DFT code, 120 runs (167 atoms): 121 to 2,077 s each on 4 vCPUs (AMD EPYC, Intel Xeon).", "relaxations with a learned potential, and not DFT, 2 runs (167 atoms): 73 to 84 s each on one shared H100.", "anneals by molecular dynamics, and relaxations with a learned potential, and not DFT, 2 runs (167 atoms): 220 to 269 s each on one shared H100.", "r²SCAN single points at the search's sites, with the search for lower states, in our DFT code, 6 runs (167 atoms): 2,180 to 4,568 s each on 8 vCPUs (AMD EPYC).", "r²SCAN relaxation and single point, in our DFT code, 12 runs (167 to 168 atoms): 156 to 704 s each on 8 vCPUs (AMD EPYC, Intel Xeon).", "single points in HSE06, DD-PBE0, HISS, with the search for lower states, in our DFT code, 3 runs (167 atoms): 1,339 to 2,247 s each on 16 vCPUs (Intel Xeon).", "HSE06 relaxation and single point, in our DFT code, 3 runs (167 atoms): 628 to 1,446 s each on 16 vCPUs (Intel Xeon).", "single points in HSE06, DD-PBE0, HISS, with the search for lower states, in our DFT code (168 atoms): 41 s on one H200.", "HSE06 relaxation and single point, in our DFT code (168 atoms): 20 s on one H200.", "rough r²SCAN relaxations of a search, in our DFT code (168 atoms): 42 s on 8 vCPUs (AMD EPYC).", "single points in r²SCAN, HSE06, DD-PBE0, HISS, with the search for lower states, in our DFT code (168 atoms): 120 s on one H200.", "single points in HSE06, with the search for lower states, in our DFT code (168 atoms): 38 s on one H200.", "single points in HSE06, DD-PBE0, HISS, with the search for lower states, in our DFT code, 16 runs (167 atoms): 40 to 72 s each on one H100.", "HSE06 relaxation and single point, in our DFT code, 8 runs (167 atoms): 23 to 35 s each on one H100.", "the whole cell's rough r²SCAN force constants, by finite differences, in our DFT code, 9 runs (167 atoms): 6,008 to 42,766 s each on 4 vCPUs (AMD EPYC, Intel Xeon).", "the whole cell's rough r²SCAN force constants, by finite differences, in our DFT code, 8 runs (167 atoms): 143 to 282 s each on one H100.", "r²SCAN saddle search and single point, in our DFT code, 8 runs (167 atoms): 205 to 463 s each on 8 vCPUs (AMD EPYC, Intel Xeon).", "HSE06 saddle search and single point, in our DFT code, 7 runs (167 atoms): 29 to 43 s each on one H100.", "HSE06 saddle search and single point, in our DFT code (167 atoms): 751 s on 16 vCPUs (AMD EPYC).", "the molecule O₂ in each method, in our DFT code (2 atoms): 46 s on one H200."]}